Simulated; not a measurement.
{"material": "amorphous Ge₃₀Sb₁₇S₂₈Se₂₅", "family": "selector and phase-change alloys", "design": {"base": "Se", "second": "Ge", "second_percent": 30, "third": "Sb", "third_percent": 17, "fourth": "S", "fourth_percent": 28}, "nominal_atomic_percent": {"Ge": 30.0, "S": 28.0, "Sb": 17.0, "Se": 25.0}, "method": "One cell of this glass, which learned potentials quenched from the melt and DFT then relaxed. One cell's values scatter about the glass's. The melts were cooled under a load, which was chosen to bring six trial glasses near their measured densities. So fast a quench leaves more disorder than a real glass has, and the composition may really crystallise or unmix. VASP then calculated the cells in r²SCAN+rVV10 at one k-point, without spin. A cell counts as relaxed if no force is over 0.15 eV/Å. A learned potential proposes how the ions follow a strain or a field, and directions in which it slides are pinned. That can leave one cell's modulus a fifth too high. The moduli are Voigt's averages, an upper bound. Neighbours are counted within 0.4 Å of the sum of their covalent radii but not across four-membered rings, and their means are over the atoms. The mean bond length averages each kind of bond's median. The formation energy is from the elements' crystals and molecules, whose runs had their own cutoff and k-meshes, with no correction. The electrons' responses are plain r²SCAN's. The spectrum is of independent electrons on a finer mesh, with the empty bands raised by HSE06's shift. Tauc's line is fitted where α is 100,000 to 400,000 per cm. The index is at 1550 nm, from that spectrum alone. The index leaves out the defects' absorption, below the Tauc gap or under 0.25 eV in r²SCAN. A nearly gapless cell's index can be a fifth from the others'.", "check_against_measurements": {"summary": "Against measurements on chalcogenide films and glasses, this method's mean error, and its root-mean-square error in a change, were: density 3% low and 4% (32 cases, and 1 with no value); Young's modulus 14% low and 20% (32 cases); index 7% high and 11% (18 cases); dielectric constant κ 4% high and 24% (8 cases, and 2 with no value); Tauc gap 22% low and 29% (27 cases). Over amorphous materials of all sorts, they were 1% high and 2% for 50 bond lengths, and 1% high and 13% for 53 coordination numbers. Between like materials the Tauc gap did no better than predicting no change. There were too few cases to judge dielectric constant κ. No formation energy or thermal conductivity was compared.", "properties": {"density": {"bar": "met", "least_change_taken_as_resolved": "10%"}, "Young's modulus": {"bar": "missed, with an error in a change of 20%, against a bar of 13% and 44% for predicting no change", "least_change_taken_as_resolved": "22%"}, "refractive index": {"bar": "missed, with an error in a change of 11%, against a bar of 3.5% and 22% for predicting no change", "least_change_taken_as_resolved": "13%"}, "mean bond length": {"bar": "missed, with an error in a change of 2.7% among films, against a bar of 2% and 22% for predicting no change", "least_change_taken_as_resolved": "4%"}, "mean coordination number": {"bar": "missed, with an error in a change of 13% (15% among films), against a bar of 10% and 69% for predicting no change", "least_change_taken_as_resolved": "17%"}}, "failed": {"Tauc gap, between like materials": "an error in a change of 29%, against a bar of 9% and 24% for predicting no change"}}, "atoms_in_the_cell": {"Ge": 29, "S": 27, "Sb": 16, "Se": 24}, "density_g_per_cm3": 4.324, "youngs_modulus_gpa": 23.223, "mean_coordination": 2.812, "mean_bond_length_angstrom": 2.451, "formation_energy_ev_per_atom": -0.175, "bulk_modulus_gpa": 19.598, "shear_modulus_gpa": 8.915, "failures": [], "structure_from_the_learned_potential": {"cubic_cell_side_angstrom": 13.689, "positions_angstrom": {"Ge": [[12.788, 11.541, 5.049], [10.781, 1.205, 9.265], [0.055, 13.537, 0.981], [3.042, 5.801, 10.865], [7.183, 3.841, 7.431], [11.858, 3.081, 2.363], [13.321, 7.316, 11.403], [12.778, 1.182, 5.621], [7.229, 8.502, 13.447], [7.379, 1.838, 9.76], [11.817, 12.181, 8.587], [7.231, 10.869, 2.912], [2.557, 0.465, 12.894], [4.122, 2.591, 10.303], [12.139, 6.329, 3.778], [12.886, 4.032, 10.27], [0.169, 10.173, 0.063], [1.421, 6.753, 6.125], [10.309, 3.106, 6.329], [1.743, 4.388, 2.296], [4.085, 11.146, 8.565], [11.667, 0.63, 2.017], [3.627, 3.639, 8.119], [4.902, 1.985, 4.703], [2.458, 9.347, 11.198], [6.306, 10.203, 5.134], [1.054, 8.068, 2.588], [12.125, 4.634, 5.545], [8.203, 1.04, 1.403]], "S": [[13.519, 5.394, 7.07], [9.898, 3.753, 3.265], [10.449, 13.584, 7.482], [11.791, 3.26, 12.231], [2.139, 1.595, 10.586], [10.587, 10.564, 9.476], [13.594, 7.899, 4.666], [10.882, 3.327, 8.721], [4.251, 4.211, 11.83], [2.183, 2.358, 6.981], [13.296, 12.13, 12.93], [6.403, 3.262, 3.445], [0.703, 1.684, 13.584], [10.134, 6.019, 0.395], [11.269, 0.067, 4.198], [10.142, 7.337, 3.966], [13.4, 11.317, 7.336], [8.9, 7.758, 8.613], [8.748, 4.848, 6.307], [2.407, 5.382, 8.796], [4.105, 13.144, 7.557], [2.333, 5.134, 4.482], [7.576, 8.589, 2.015], [13.311, 3.021, 4.208], [2.246, 9.449, 13.421], [3.105, 9.558, 7.321], [10.048, 13.634, 0.669]], "Sb": [[6.103, 12.961, 1.394], [7.865, 11.543, 6.864], [3.661, 10.68, 5.173], [6.537, 7.53, 8.008], [6.516, 10.251, 8.966], [12.978, 5.326, 1.361], [3.033, 1.958, 2.623], [9.954, 9.52, 7.274], [9.876, 4.683, 11.999], [8.344, 1.839, 3.954], [10.126, 9.026, 2.203], [2.124, 12.877, 2.525], [7.997, 5.171, 1.399], [1.883, 0.306, 8.288], [7.718, 11.176, 11.485], [4.395, 6.239, 3.567]], "Se": [[1.118, 5.663, 12.261], [13.604, 10.288, 2.399], [7.213, 4.217, 9.777], [6.794, 7.867, 5.467], [0.627, 8.749, 9.834], [3.408, 8.761, 3.321], [4.352, 1.805, 0.452], [2.944, 11.58, 10.592], [12.304, 8.503, 13.163], [9.15, 0.86, 10.933], [9.143, 9.164, 12.233], [6.557, 6.303, 13.076], [5.118, 4.663, 6.58], [12.649, 0.089, 10.176], [3.517, 5.655, 1.225], [7.946, 3.014, 13.578], [4.277, 7.83, 10.986], [11.564, 6.264, 10.241], [5.734, 10.282, 12.929], [7.256, 1.464, 7.411], [9.536, 11.045, 3.683], [1.013, 13.203, 4.91], [5.59, 0.86, 10.943], [5.835, 13.448, 3.948]]}}, "structure_relaxed_by_dft": {"cubic_cell_side_angstrom": 13.782, "positions_angstrom": {"Ge": [[13.332, 11.947, 4.736], [10.756, 1.06, 9.31], [0.589, 13.616, 1.005], [2.916, 5.776, 10.877], [7.246, 4.015, 7.576], [12.075, 3.007, 2.468], [13.283, 7.379, 11.274], [12.961, 1.215, 5.811], [7.21, 8.59, 13.596], [7.315, 1.928, 9.892], [11.673, 12.11, 8.395], [7.286, 10.889, 2.96], [3.309, 0.788, 13.365], [3.847, 2.505, 10.279], [12.135, 6.311, 3.759], [13.036, 3.977, 10.327], [13.762, 10.274, 13.596], [1.283, 6.944, 6.13], [10.294, 3.173, 6.471], [1.826, 4.265, 2.468], [4.069, 11.273, 8.587], [12.15, 0.517, 2.075], [3.614, 3.665, 8.121], [5.263, 1.901, 5.088], [2.38, 9.308, 11.113], [6.225, 10.377, 5.186], [0.881, 8.119, 2.488], [12.112, 4.702, 5.604], [8.563, 0.873, 1.488]], "S": [[13.5, 5.553, 7.102], [10.066, 3.656, 3.243], [10.317, 13.668, 7.455], [12.026, 3.112, 12.295], [1.903, 1.475, 10.266], [10.532, 10.494, 9.396], [13.52, 7.968, 4.576], [10.972, 3.211, 8.847], [4.0, 4.095, 11.864], [2.308, 2.466, 6.762], [13.729, 12.384, 12.939], [6.842, 3.241, 3.943], [1.15, 1.767, 13.774], [10.435, 5.928, 0.379], [11.607, 13.722, 4.27], [10.106, 7.26, 3.801], [12.975, 11.153, 6.919], [8.508, 7.764, 8.921], [8.907, 5.037, 6.573], [2.334, 5.397, 8.775], [4.087, 13.277, 7.571], [2.354, 5.287, 4.594], [7.57, 8.634, 2.102], [13.403, 3.129, 4.395], [1.954, 9.271, 13.312], [3.062, 9.717, 7.258], [10.445, 13.617, 0.774]], "Sb": [[6.446, 12.901, 1.283], [7.754, 11.589, 6.977], [3.57, 10.955, 5.156], [6.164, 7.852, 8.123], [6.48, 10.479, 9.239], [13.131, 5.244, 1.418], [3.409, 1.876, 2.911], [9.651, 9.316, 7.374], [10.071, 4.51, 12.107], [8.549, 1.503, 4.108], [10.13, 9.052, 2.108], [3.055, 12.96, 1.896], [8.383, 5.045, 1.53], [1.769, 0.367, 7.966], [7.05, 11.781, 12.432], [4.279, 6.519, 3.577]], "Se": [[0.97, 5.77, 12.266], [13.418, 10.262, 2.148], [7.185, 4.32, 9.939], [6.681, 8.037, 5.572], [0.639, 8.646, 9.633], [3.203, 8.993, 3.288], [4.907, 2.25, 0.889], [2.813, 11.573, 10.61], [12.1, 8.808, 12.719], [9.103, 0.847, 11.014], [8.92, 9.967, 12.67], [6.966, 6.339, 13.122], [5.166, 4.683, 6.613], [12.58, 13.565, 10.075], [3.529, 5.623, 1.303], [8.251, 2.89, 13.776], [4.209, 7.754, 11.143], [11.541, 6.162, 10.243], [5.329, 9.991, 13.269], [7.351, 1.626, 7.511], [9.601, 11.052, 3.678], [1.213, 0.013, 4.984], [5.469, 0.909, 10.967], [6.391, 13.573, 4.316]]}}, "run_times": ["melt and quench on a learned NEP in LAMMPS, and an anneal on PET-MAD-S 1.6, 6 runs (96 to 104 atoms): 1,085 to 1,301 s each on 4 vCPUs (AMD EPYC).", "r²SCAN+rVV10 relaxation in VASP, 6 runs (96 to 104 atoms): 708 to 1,517 s each on 16 vCPUs (AMD EPYC, Intel Xeon).", "r²SCAN response to a field in VASP, 4 runs (96 to 104 atoms): 1,126 to 3,085 s each on 16 vCPUs (AMD EPYC, Intel Xeon).", "r²SCAN+rVV10 force constants in VASP, 4 runs (96 to 104 atoms): 558 to 1,362 s each on 16 vCPUs (AMD EPYC, Intel Xeon).", "r²SCAN+rVV10 elastic constants in VASP, 6 runs (96 to 104 atoms): 685 to 1,375 s each on 16 vCPUs (AMD EPYC, Intel Xeon).", "HSE06 levels in VASP, 4 runs (96 to 104 atoms): 151 to 314 s each on 16 vCPUs (AMD EPYC, Intel Xeon).", "r²SCAN optical spectrum in VASP, 4 runs (96 to 104 atoms): 531 to 1,177 s each on 16 vCPUs (AMD EPYC)."]}